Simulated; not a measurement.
{"formula": "BaZnGa3", "space_group": "I4mm", "property": "orbital make-up of the electronic states", "method": {"name": "r²SCAN, with Löwdin's projections of the states", "program": "our DFT code", "known_error": "In our tests on 61 crystals, our DFT code and VASP agreed within 0.05 eV on a centre and 1 point on a share nine times in ten, but another choice of orbitals often changes a share by 10 to 60% of itself, and typically moves a centre by 0.1 eV, or by 0.3 for an early metal's d and 0.7 for a metal's p."}, "notes": ["Our DFT code projects the states on free atoms' orbitals, made orthogonal by Löwdin's method, and our own script averages over energy, so counts and shares are approximate.", "A shell's centre is the mean energy of the middle 80% of its filled states, over all its element's atoms, and its marks are the means around their 10% and 90% points. Its count includes its share of the bonds, so a formally empty shell has one too.", "In our tests against measurement (in arXiv:1505.05245 and arXiv:2007.11150), r²SCAN put the d states of Zn and Cd 1.6 to 3.2 eV too high.", "Energies are from the Fermi level, and states are counted down to −17 eV. A shell may have gaps between its marks, so its centre is a mean and needn't be a level. Weight in a distant band can pull a mark far out, and the centre too.", "Densities of states are of both spins, and are converged to about 5%, except beside narrow peaks and in dips. Those at the Fermi level are averaged over about 0.1 eV, so beside a steep edge they take in its tail.", "The rest of the states lies in shells that aren't named, such as most elements' outer s, or in no orbital, as between the atoms. Most metals' empty p shells aren't projected on, so their neighbours' counts and shares take in part of that weight.", "The empty d shell of Ba is projected on for the shares, and not for the counts.", "The d shell of Ba is wide enough to take in part of the neighbours' states, so its weight at the Fermi level can be too high.", "These states are calculated without spin–orbit coupling, which would split Ba 5p."], "structure": {"cell": {"a": 4.494, "c": 10.939}, "sites": [["Ba", "2a", 0, 0, 0], ["Zn", "2a", 0, 0, 0.3791], ["Ga", "2a", 0, 0, 0.6198], ["Ga", "4b", 0, 0.5, 0.2537]], "relaxed_in": "r²SCAN", "starting_structure": "a guess, made by putting other elements into another crystal's structure, and relaxing or resizing it with learned potentials"}, "values": {"filled_shells": {"Ba 5p": {"electrons_per_atom": 5.9, "centre_eV": -13.38, "lower_mark_eV": -13.6, "upper_mark_eV": -12.1}, "Zn 3d": {"electrons_per_atom": 9.9, "centre_eV": -7.41, "lower_mark_eV": -7.6, "upper_mark_eV": -7.1}, "Ga 4s": {"electrons_per_atom": 1.3, "centre_eV": -5.93, "lower_mark_eV": -9.0, "upper_mark_eV": -2.0}, "Ga 4p": {"electrons_per_atom": 2.5, "centre_eV": -2.81, "lower_mark_eV": -8.2, "upper_mark_eV": -0.5}}, "states_at_the_fermi_level_per_eV_per_atom": 0.39, "mean_states_per_eV_per_atom_in_ranges_from_the_fermi_level": {"−1.5 to 0 eV": 0.49, "−0.3 to 0 eV": 0.39, "0 to 0.3 eV": 0.35, "0 to 1.5 eV": 0.25}, "shares_at_the_fermi_level_percent": {"Ga 4p": 59, "Ba 5d": 23, "Ga 4s": 10, "Zn 3d": 1, "the rest": 8}, "states_at_the_fermi_level_per_eV_per_atom_of_its_element": {"Ba 5d": 0.43, "Zn 3d": 0.013, "Ga 4s": 0.062, "Ga 4p": 0.38}}, "ground_state": {"method": "r²SCAN", "program": "our DFT code", "energy_above_hull_meV_per_atom": 13, "magnetic_order": "none"}, "notes_on_the_results": {"notes": ["Within 1.5 eV of the Fermi level the density of states, per eV and atom and averaged over about 0.1 eV, is highest (0.66) at −1.05 eV. It stays above half of that from −2.18 to +0.18 eV, which reaches beyond those 1.5 eV. Within 1.5 eV of the Fermi level it is lowest (0.20) at +1.35 eV."]}, "run_times": {"this_property": ["Our DFT code, r²SCAN single point with density of states, 2 runs (5 atoms, 9×9×9 k-mesh, 16×16×16 k-mesh for the density of states): 50 to 55 s each on 4 vCPUs (AMD EPYC).", "Of these, the runs added for the analysis of the shells (methods run: r²SCAN) used 3.3 vCPU-minutes.", "Of these, the runs added for the analysis of the Fermi level (methods run: r²SCAN) used 3.7 vCPU-minutes.", "A calculation may also rest on runs that weren't added for it."]}}